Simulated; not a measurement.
{"formula": "C10H10AgF6N4PS", "space_group": "P2_12_12", "property": "relaxed structure and formation energy", "method": {"name": "r²SCAN+rVV10", "program": "dft", "known_error": "On molecular and organic crystals with hydrogen in our tests, none with a Hubbard U, it put 14 formation energies 0.1 eV per atom below their measured enthalpies, and made volumes 5% too small, on average. Its competing phases and elements may have used any of our builds. Put on one zero, their energies agreed within 0.13 meV per atom in nine of ten, but about one magnetic run in fifty ended in another state."}, "notes": ["The hull is built from a list of measured and predicted phases of these elements, in the same method. Most of those were relaxed by a learned potential and then loosely by DFT, which in a few left the potential's cell as it was.", "In our tests the cohesive energies of 22 transition metals missed by 0.4 eV per atom on average, and a compound carries its elements' errors in proportion.", "The formation energy leaves out zero-point energy, which matters with so much hydrogen.", "An organic compound can lie far above the hull and still keep, since its bonds change only over high barriers.", "The groups are judged by their atoms' distances, and leave out bonds to metals.", "A label such as C1 counts that element's sites, in the structure's order.", "Our list of phases has no other structure of this formula, so none was compared.", "r²SCAN+rVV10 puts Cu's and Ag's filled d levels too high, so such a compound's gap is typically 0.6 to 1.1 eV too narrow, and can close."], "structure": {"cell": {"a": 7.817, "b": 8.846, "c": 9.827}, "sites": [["Ag", "2a", 0, 0, 0.0075], ["C", "4c", 0.0527, 0.2342, 0.2581], ["C", "4c", 0.1363, 0.3464, 0.3293], ["C", "4c", 0.1619, 0.0685, 0.675], ["C", "4c", 0.1827, 0.3097, 0.0628], ["C", "4c", 0.2444, 0.4421, 0.2569], ["P", "2b", 0, 0.5, 0.7258], ["N", "4c", 0.0749, 0.2155, 0.1236], ["N", "4c", 0.2323, 0.9222, 0.8772], ["H", "4c", 0.0346, 0.843, 0.308], ["H", "4c", 0.1045, 0.1449, 0.7493], ["H", "4c", 0.1177, 0.3599, 0.4377], ["H", "4c", 0.2046, 0.2943, 0.9549], ["H", "4c", 0.2488, 0.1333, 0.6103], ["S", "2a", 0, 0, 0.5577], ["F", "4c", 0.058, 0.6186, 0.8417], ["F", "4c", 0.0594, 0.6181, 0.6092], ["F", "4c", 0.1903, 0.4267, 0.7256]], "relaxed_in": "r²SCAN+rVV10", "before_relaxation": {"source": "a measured one from the Crystallography Open Database", "space_group": "P2_12_12", "cell": {"a": 7.802, "b": 9.082, "c": 9.902}, "sites": [["Ag", "2a", 0, 0, 0.0081], ["C", "4c", 0.0543, 0.2314, 0.2562], ["C", "4c", 0.1334, 0.3425, 0.3258], ["C", "4c", 0.1655, 0.0597, 0.6785], ["C", "4c", 0.1867, 0.302, 0.0653], ["C", "4c", 0.2437, 0.4349, 0.2547], ["P", "2b", 0, 0.5, 0.7224], ["N", "4c", 0.079, 0.2101, 0.1238], ["N", "4c", 0.229, 0.9133, 0.8781], ["H", "4c", 0.0192, 0.8315, 0.3025], ["H", "4c", 0.1142, 0.1215, 0.7473], ["H", "4c", 0.114, 0.3559, 0.4176], ["H", "4c", 0.2061, 0.2872, 0.9736], ["H", "4c", 0.2485, 0.1188, 0.6297], ["S", "2a", 0, 0, 0.5623], ["F", "4c", 0.0562, 0.6147, 0.8322], ["F", "4c", 0.0575, 0.6118, 0.6123], ["F", "4c", 0.1877, 0.4356, 0.7266]]}}, "values": {"formation_energy_eV_per_atom": -0.632, "energy_above_hull_meV_per_atom": 210, "cohesive_energy_eV_per_atom": 4.71, "band_gap_eV": 2.83, "gap_is_direct": false, "least_direct_gap_eV": 2.88, "density_g_per_cm3": 2.3, "volume_Å3_per_atom": 10.3, "magnetic_order": "none", "covalent_groups_of_non_metals_per_formula_unit": {"C10H10N4S": 1, "PF6": 1}, "dimensions_of_bonding": 2, "is_polar": false, "nearest_neighbours_Å": {"C–H": 1.08, "C–N": 1.33, "P–F": 1.61, "C–S": 1.82, "Ag–N": 2.3}, "neighbours": {"Ag": "4 N (2 at 2.30 and 2 at 2.33 Å) [AgN₄ tetrahedron, angles 103 to 120°]", "C1": "1 H at 1.08 Å, 1 N at 1.34 Å and 1 C at 1.38 Å (N–C–C 122°)", "C2": "1 H at 1.08 Å and 2 C at 1.38 and 1.39 Å (C–C–C 118°)", "C3": "2 H at 1.09 Å (109° apart), 1 C at 1.49 Å and 1 S at 1.82 Å (C–C–S 112°)", "C4": "1 H at 1.08 Å and 2 N at 1.33 Å (N–C–N 126°)", "C5": "1 N at 1.34 Å and 2 C at 1.39 and 1.49 Å", "P": "6 F (2 at 1.61 and 4 at 1.62 Å)", "N1 and N2": "2 C at 1.33 to 1.34 Å (117 to 118° apart) and 1 Ag at 2.30 to 2.33 Å", "H1, H2, H3, H4 and H5": "1 C at 1.08 to 1.09 Å", "S": "2 C at 1.82 Å (101° apart)", "F1, F2 and F3": "1 P at 1.61 to 1.62 Å"}, "lowest_mixture_of_other_formulas": [{"formula": "NH4F", "space_group": "P-43m", "share_of_atoms": 0.34, "formation_energy_eV_per_atom": -0.962, "structure_is_from": "our own calculations"}, {"formula": "C", "share_of_atoms": 0.303}, {"formula": "PNH3F5", "space_group": "P2_1/c", "share_of_atoms": 0.25, "formation_energy_eV_per_atom": -1.989, "structure_is_from": "the Materials Project"}, {"formula": "Ag7PS6", "space_group": "P2_13", "share_of_atoms": 0.053, "formation_energy_eV_per_atom": -0.207, "structure_is_from": "the Materials Project"}, {"formula": "N2", "space_group": "P4_2/mnm", "share_of_atoms": 0.037, "formation_energy_eV_per_atom": -0.047, "structure_is_from": "the Materials Project"}, {"formula": "AgS2", "space_group": "Pa-3", "share_of_atoms": 0.011, "formation_energy_eV_per_atom": -0.093, "structure_is_by_analogy": true}, {"formula": "PN2H", "space_group": "P2_12_12_1", "share_of_atoms": 0.006, "formation_energy_eV_per_atom": -0.521, "structure_is_from": "the Materials Project"}], "energy_above_that_mixture_meV_per_atom": 210}, "measured": ["Measured at 93 K: a = 7.802 Å, b = 9.082 Å and c = 9.902 Å (Black et al., Chemical communications (Cambridge, England), 2007; COD 7102054). The relaxed volume is 3.1% smaller. In the measured cell, the relaxed fractional coordinates put every atom but H within 0.11 Å of its measured place, and every H within 0.24 Å. A measured place of H is often rough, above all where it was found with X-rays, which hardly see H and put it too near the atom that it is bonded to. One P atom's 6 nearest F in the measured crystal lie at a mean of 1.57 Å, and in the relaxed one the same atoms lie at a mean of 1.62 Å. Either the calculation or the measurement may be at fault, since published coordinates are often much less sure than the cell."], "notes_on_the_results": {"notes": ["DFT reaches this structure both by itself and after a learned potential has taken the relaxation's first steps. No distortion of lower symmetry was looked for, except any that an order of spins or orbitals brings, so the crystal may be unstable against one.", "The strongest bonds, judged by their lengths, form layers and separate PF₆ groups, and the shortest contact between those is H–F at 2.19 Å. Between atoms other than H it is C–F at 2.80 Å.", "The formation energy is relative to fcc Ag, graphite, black P (measured enthalpies usually start from red P or else from white P, which lies higher), N₂ molecules, H₂ molecules, orthorhombic S₈ and F₂ molecules.", "The NH₄F in the mixture lies 11 meV per atom below a measured form, which is in space group P6_3mc (COD 2107259).", "No moments survive from a start with parallel spins.", "The band gap is indirect, from Γ to a point near k = (0.38, 0.04, 0.5). The least direct gap lies at a point near k = (0.34, 0.03, 0.5). Here k is in the reciprocal axes of the conventional cell."]}, "run_times": {"relaxation_and_ground_state": ["The learned potential PET-MAD, first guess at the structure, which DFT may not use (66 atoms): 42 s on 4 vCPUs (AMD EPYC).", "r²SCAN+rVV10 single point, 2 runs (66 atoms, 3×3×3 k-mesh, spin-polarised): 32 s each on 16 vCPUs (AMD EPYC).", "r²SCAN+rVV10 relaxation, 4 runs (66 atoms): from 34 s (12 k-points, 7 steps) to 76 s (3×3×3 k-mesh, 13 steps) on 16 vCPUs (AMD EPYC), summing to 3.1 min.", "r²SCAN+rVV10 single point with band energies, 3 runs (66 atoms, 3×3×3 k-mesh): from 23 s (bands at 10 k-points) to 35 s (bands at 43 k-points) on 16 vCPUs (AMD EPYC), summing to 88 s.", "Together these used 93 vCPU-minutes."]}}